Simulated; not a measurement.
{"formula": "Zr3GeO", "space_group": "Cmcm", "property": "optical response and colour of a metal", "method": {"name": "r²SCAN", "program": "dft", "known_error": "In our tests on 21 metals, its reflectance near 633 nm missed the measured one by 4 percentage points in the median, but by 19 to 28 in copper, TiN and AuAl₂, and in an earlier test by 38 in VN."}, "notes": ["The spectrum is that of independent particles, without local fields or spin–orbit coupling. The free electrons' damping isn't calculated, but taken as 0.1 eV. The transitions between bands are smeared by 0.1 eV, and their lifetimes, which would smooth peaks and dips, are left out.", "A reflectance is a flat surface's at normal incidence, and the colour is that of its mirror reflection in daylight. They and ε are means over polarisations. The film is free-standing and has that mean ε, and the sunlight is AM1.5G. The sphere is far smaller than the wavelength, and a value for a range is a mean over photon energy.", "The lowest plasmon is taken as the first energy at which ε₁ rises through zero with an ε₂ under 2, or under 5 if that zero is sharp. The strongest peak of energy loss can lie far higher. Over 8 eV ε₁ often grazes zero, so the plasmon can be many eV wide, and another zero could have counted. Its energy hasn't been tested against measurement."], "values": {"unscreened_plasma_energy_of_free_electrons_eV": 3.01, "least_unscreened_plasma_energy_over_polarisations_eV": 2.03, "polarisation_of_plasmon_and_onset": "along c", "lowest_plasmon_eV": 17.28, "interband_onset_eV": null, "reflectance_percent": {"450 nm": 46, "550 nm": 53, "633 nm": 50, "650 nm": 50}, "permittivity_at_633_nm": {"ε1": 4.0, "ε2": 19}, "interband_ε2": {"0.5 eV": 55, "0.75 eV": 45, "1 eV": 34, "1.25 eV": 27, "1.5 eV": 23, "2 eV": 20, "3 eV": 12, "5 eV": 8.3}, "colour_CIELAB": {"L*": 77, "a*": -4, "b*": 6, "C*": 7}, "sunlight_absorbed_by_an_opaque_piece_percent": 45, "daylight_through_a_10_nm_film_percent": 24, "width_of_hyperbolic_range_eV": 0.0, "absorption_of_a_small_sphere_in_water_um2_per_um3": {"400 to 700 nm": 16, "700 to 1350 nm": 5.6}, "mean_interband_ε2_from_800_to_2500_nm": 35}, "structure": {"cell": {"a": 3.544, "b": 11.077, "c": 8.553}, "sites": [["Zr", "4c", 0, 0.0577, 0.25], ["Zr", "8f", 0, 0.3637, 0.0536], ["Ge", "4c", 0, 0.7462, 0.25], ["O", "4a", 0, 0, 0]], "relaxed_in": "r²SCAN", "starting_structure": "a calculated one from the Open Quantum Materials Database"}, "ground_state": {"method": "r²SCAN", "program": "dft", "energy_above_hull_meV_per_atom": 27, "magnetic_order": "none"}, "notes_on_the_results": {"notes": ["The free electrons' plasma energy is 3.01 eV (3.2 along a, 2.0 along b and 3.6 along c). The plasmon is given for light polarised along c, where the crystal conducts best. That polarisation's ε₁ first rises through zero at 1.79 eV, but with an ε₂ of 14 that is too damped to count as a plasmon. The lowest zero that is sharp, or has little loss, is the plasmon at 17.28 eV.", "For light polarised along c, the ε₂ of the transitions between bands is already over 1 at 0.3 eV, the lowest energy that is looked at, so no onset is given. A clear window, in which it stays under 1 just above the plasmon, is looked for only where the plasmon lies under 5 eV.", "At 633 nm, depending on the polarisation, it reflects 52% along a, 52% along b and 45% along c, a contrast of 7 points.", "The absorption of a small sphere of it in water has no strong, clear peak between 0.5 and 5 eV, but rises to 55 μm² per μm³ by 5 eV. The sphere's plasmon needs ε₁ near −3.5 and a small ε₂.", "From 4.57 eV to 6.13 eV, ε₁ is negative for one polarisation and positive for another, and that is the widest of several such stretches. But to count as hyperbolic it has to be larger in size than ε₂ in both, and no such range is 0.05 eV wide. Within that stretch it comes nearest at 4.84 eV, where ε is 1.0 + 7.3i along a, −0.77 + 8.7i along b and −1.1 + 9.1i along c."]}, "run_times": {"this_property": ["r²SCAN single point with independent-particle optics (10 atoms, 384 k-points, 81 empty bands): 36 min on 4 vCPUs (AMD EPYC)."]}}